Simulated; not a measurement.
{"formula": "B6P", "space_group": "R-3m", "property": "point defect", "of": {"defect": "B vacancy", "site": ["B", "18h", 0.1046, 0.8954, 0.3826]}, "method": {"name": "r²SCAN supercell at one k-point, searched from several starting structures in PBEsol, corrected for its size, and set against HSE06's band edges", "program": "VASP 6.6.1, with our DFT code for the band edges and the permittivity, and pydefect 0.10.1 for the correction"}, "notes": ["The remaining notes are on the crystal's structure and ground state.", "The gap in r²SCAN is typically 20 to 30% too narrow, by our tests."], "caution": "Some of these results are doubtful; see the notes after them.", "structure": {"cell": {"a": 5.98, "c": 11.829}, "sites": [["B", "18h", 0.1046, 0.8954, 0.3826], ["B", "18h", 0.1555, 0.8445, 0.5284], ["P", "6c", 0, 0, 0.0949]], "relaxed_in": "r²SCAN", "starting_structure": "a calculated one from the Materials Project"}, "values": {"host_band_gap_eV": 3.22, "stable_charges": [2, 1, 0, -1, -2], "transition_levels": [{"charges": "+2/+1", "above_valence_band_eV": 0.04, "below_conduction_band_eV": 3.17}, {"charges": "+1/0", "above_valence_band_eV": 1.11, "below_conduction_band_eV": 2.11}, {"charges": "0/-1", "above_valence_band_eV": 1.9, "below_conduction_band_eV": 1.32}, {"charges": "-1/-2", "above_valence_band_eV": 3.02, "below_conduction_band_eV": 0.19}], "formation_energy_with_fermi_level_at_valence_band_top_eV": {"+2": 3.59, "+1": 3.63, "0": 4.74, "-1": 6.64, "-2": 9.66}, "formation_energy_with_fermi_level_in_mid_gap_eV": 4.74, "growth_for_these_energies": {"favours_the_defect": "most", "chemical_potentials_from_elements_at_0_K_eV": {"B": -0.26}, "in_equilibrium_with": ["solid BP from the Materials Project"]}, "opposite_growth": {"chemical_potentials_from_elements_at_0_K_eV": {"B": 0.0}, "in_equilibrium_with": ["elemental B"], "adds_to_formation_energy_eV": 0.26}, "unpaired_electrons": {"+2": 1, "+1": 0, "0": 1, "-1": 0, "-2": 1}, "capture_of_a_carrier": {"charge_before": -1, "captures": "hole", "zero_phonon_line_eV": 1.9, "relaxation_energy_eV": 0.29, "mean_phonon_energy_meV": 61, "huang_rhys_factor": 4.7, "classical_barrier_to_nonradiative_capture_eV": 2.28, "emission_peak_if_radiative_eV": 1.61, "emission_width_at_300_K_eV": 0.34}}, "ground_state": {"method": "r²SCAN", "program": "our DFT code", "energy_above_hull_meV_per_atom": 0, "magnetic_order": "none"}, "notes_on_the_results": {"notes": ["Charges from +3 to −3 were calculated, in a supercell of 112 atoms whose images lie 10.5 Å apart. There, at one mean-value k-point, away from Γ, VASP relaxed 18 defect structures with PBEsol, and then, with r²SCAN, the best at each charge that the defect held. A relaxation stops, often at its first step in the second functional, once it is predicted to gain under 4 meV more in the first or 8 meV in the second, and that gain is counted. One that runs out of steps may have up to 50 meV left. The size correction (after Kumagai and Oba) uses a static permittivity of 7.5 to 7.7 by axis. Of two sites it is on the one that is lowest at a charge of +1, by 0.83 eV in PBEsol. Its other charges were started only there, and on another site its levels may differ.", "Aligned by the mean electrostatic potential, HSE06's valence-band top lies 0.36 eV below r²SCAN's, and its conduction-band bottom 0.17 eV above r²SCAN's, whose gap is 2.68 eV with the supercell's settings. Unless it is said below, a deep level stays put while those edges move, so its depth changes by that edge's shift.", "At a charge of +1, its 6 nearest B (at first 1.74 to 1.88 Å away) move by up to 0.3 Å outwards and 0.2 Å inwards. At a charge of 0, with one unpaired electron and 58% of the atoms' spin on three B, its 6 nearest B (at first 1.74 to 1.88 Å away) move by up to 0.2 Å outwards and 0.1 Å inwards. At a charge of +2, with one unpaired electron and 57% of the atoms' spin on three B, its 6 nearest B (at first 1.74 to 1.88 Å away) move by up to 0.3 Å outwards and 0.1 Å inwards. At a charge of −1, its 6 nearest B (at first 1.74 to 1.88 Å away) move by up to 0.1 Å outwards and 0.3 Å inwards. At a charge of −2, with one unpaired electron and 62% of the atoms' spin on one B, its 6 nearest B (at first 1.74 to 1.88 Å away) move by up to 0.1 Å outwards and 0.1 Å inwards.", "At a charge of −1 the defect can capture a hole from the valence-band top, which frees 1.90 eV. The atoms then move, by 1.4 amu^½ Å in mass-weighted distance, and give 0.29 eV to phonons, so the emission peaks at 1.61 eV. By the forces that set off that motion, the phonons' mean energy is 61 meV, and so the Huang–Rhys factor is 4.7. That makes the band 0.31 eV wide at half its height in the cold, and 0.34 eV at 300 K. The two states' parabolas cross 2.3 eV up, which is the classical barrier to capture without light. Any error in HSE06's gap passes into these energies. Stiff modes rule the phonons' mean energy, so the Huang–Rhys factor is a lower bound. In our tests in GaN, this method's emission peaks were 0.15 to 0.9 eV too low.", "That near the valence-band top, and at so high a charge, (+2/+1) may not lie in the gap at all, given the error of the correction for the cell's size. That near the conduction-band bottom, and at so high a charge, (−1/−2) may not lie in the gap at all, given the error of the correction for the cell's size.", "These numbers aren't settled, and are only for information. With the Fermi level at the valence-band top, the formation energy came out at 4.19 eV at a charge of +3.", "With the Fermi level at the valence-band top, the formation energy is 14.61 eV at a charge of −3. By these runs that charge is never stable, and in a larger cell the defect may not keep it.", "The level (+2/+1) lies inside r²SCAN's own valence band, and would leave the gap if it moved with that edge to HSE06's. HSE06 often makes so wide a gap too narrow, by a few tenths of an eV or, in the widest, by over 2 eV, so levels may lie further from one edge or both than is given, and one just inside the true gap may be missed. The edges' error also passes into the formation energies of charged states, and of those with a shallow or localised carrier."], "on_the_method": {"known_error": "This sort of defect wasn't checked systematically, but donors' levels deeper than 0.1 eV were 0.4 eV from measured ones on average, and anion vacancies' 0.6 eV; formation energies were 0.5 eV off for Schottky and Frenkel pairs, nearly all in halides, and a like calculation of neutral oxygen vacancies was 0.8 eV off."}}, "run_times": {"this_property": ["Our DFT code, r²SCAN single point (14 atoms, 80 k-points): 5 s on 4 vCPUs (Intel Xeon 6975P-C).", "Our DFT code, HSE06 single point with band energies (14 atoms, 80 k-points, bands at 4 k-points): 27 s on 16 vCPUs (AMD EPYC).", "Our DFT code, r²SCAN single point with band energies (14 atoms, 175 k-points, bands at 4 k-points): 13 s on 4 vCPUs (AMD EPYC 7571).", "Our DFT code, r²SCAN DFPT Γ-point phonons, permittivity and Born charges with their ground state (14 atoms, 5×5×5 k-mesh, further k-points of its own for the field's response): 17 s on 16 vCPUs (AMD EPYC).", "pydefect, finite-size charge corrections, 22 runs: 2 to 4 s each on 4 vCPUs, summing to 65 s.", "Its runs, timed or not, include those on the perfect crystal, and any on an element, but not those behind its hull of competing phases."]}}